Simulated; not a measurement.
{"formula": "Ti2PtCu", "space_group": "P4/mmm", "property": "relaxed structure and formation energy", "method": {"name": "r²SCAN", "program": "dft", "known_error": "On alloys and other crystals with few anions or none in our tests, it missed measured formation enthalpies by 0.05 eV per atom and volumes by 1.5% on average. Its competing phases and elements may have used any of our builds. Put on one zero, their energies agreed within 0.13 meV per atom in nine of ten, but about one magnetic run in fifty ended in another state."}, "notes": ["A learned potential took the relaxation's first steps, and DFT finished it. No distortion of lower symmetry was looked for, except any that an order of spins or orbitals brings, so the crystal may be unstable against one.", "The values with spin–orbit coupling rest on a further run, with no atom moved and the spins started along c. All the others leave it out.", "The hull is built from a list of measured and predicted phases of these elements, in the same method. Most of those were relaxed by a learned potential and then loosely by DFT, which in a few left the potential's cell as it was.", "In our tests the cohesive energies of 22 transition metals missed by 0.4 eV per atom on average, and a compound carries its elements' errors in proportion.", "The states at the Fermi level are averaged over about 0.1 eV.", "The formation energy is relative to ω-Ti (lower in r²SCAN than its usual form), fcc Pt and fcc Cu.", "Our list of phases has no other structure of this formula, so none was compared.", "r²SCAN can give a metal moments that are too large, or that the real one lacks, and can choose the wrong order."], "structure": {"cell": {"a": 3.933, "c": 3.826}, "sites": [["Ti", "2e", 0, 0.5, 0.5], ["Pt", "1a", 0, 0, 0], ["Cu", "1c", 0.5, 0.5, 0]], "relaxed_in": "r²SCAN", "before_relaxation": {"source": "a calculated one from the Alexandria database", "space_group": "P4/mmm", "cell": {"a": 3.947, "c": 3.846}, "sites": [["Ti", "2e", 0, 0.5, 0.5], ["Pt", "1a", 0, 0, 0], ["Cu", "1c", 0.5, 0.5, 0]]}}, "values": {"formation_energy_eV_per_atom": -0.552, "energy_above_hull_meV_per_atom": 61, "cohesive_energy_eV_per_atom": 5.29, "band_gap_eV": 0.0, "states_at_fermi_level_per_eV_per_atom": 0.84, "unenhanced_sommerfeld_coefficient_mJ_per_K2_per_mol_of_atoms": 1.98, "density_g_per_cm3": 9.94, "volume_Å3_per_atom": 14.79, "magnetic_order": "antiferromagnetic", "kind_of_order_is_decided_in_this_method": true, "net_moment_μB_per_formula_unit": 0.0, "formation_energy_with_spin_orbit_eV_per_atom": -0.551, "band_gap_with_spin_orbit_eV": 0.0, "states_at_fermi_level_with_spin_orbit_per_eV_per_atom": 0.82, "dimensions_of_bonding": 3, "is_polar": false, "nearest_neighbours_Å": {"Ti–Cu": 2.74, "Ti–Pt": 2.74}, "neighbours": {"Ti": "4 Pt at 2.74 Å, 4 Cu at 2.74 Å and 4 Ti at 2.78 Å [cuboctahedron]", "Pt": "8 Ti at 2.74 Å and 4 Cu at 2.78 Å [cuboctahedron]", "Cu": "8 Ti at 2.74 Å and 4 Pt at 2.78 Å [cuboctahedron]"}, "shortest_distances_of_other_pairs_Å": {"Pt–Pt": 3.83, "Cu–Cu": 3.83}, "lowest_mixture_of_other_formulas": [{"formula": "Ti5Pt3", "space_group": "P-4m2", "share_of_atoms": 0.625, "formation_energy_eV_per_atom": -0.866, "structure_is_by_analogy": true}, {"formula": "TiCu4", "space_group": "Pnma", "share_of_atoms": 0.312, "formation_energy_eV_per_atom": -0.091, "structure_is_from": "the Materials Project"}, {"formula": "Ti3Pt", "space_group": "Pm-3n", "share_of_atoms": 0.062, "formation_energy_eV_per_atom": -0.694, "structure_is_from": "the Materials Project"}], "energy_above_that_mixture_meV_per_atom": 61}, "run_times": {"relaxation_and_ground_state": ["The learned potential PET-MAD, first guess at the structure, which DFT may not use (4 atoms): 11 s on 4 vCPUs (Intel Xeon).", "r²SCAN single point, 14 runs: from 5 s (4 atoms, 150 k-points, spin-polarised) to 29 s (16 atoms, 160 k-points, spin-polarised, light settings) on 4 vCPUs (AMD EPYC), summing to 3.2 min.", "r²SCAN single point, 4 runs (spin-polarised): from 16 s (16 atoms, 192 k-points, light settings) to 39 s (16 atoms, 864 k-points) on 16 vCPUs (AMD EPYC), summing to 1.8 min.", "r²SCAN relaxation (4 atoms, 640 k-points, spin-polarised, 6 steps): 15 s on 4 vCPUs (AMD EPYC).", "r²SCAN relaxation, 3 runs (spin-polarised, 5 steps): from 16 s (4 atoms, 3,528 k-points) to 29 s (16 atoms, 180 k-points) on 16 vCPUs (AMD EPYC), summing to 62 s.", "r²SCAN single point, 2 runs (spin-polarised, light settings): 23 s (8 atoms, 294 k-points) and 39 s (4 atoms, 588 k-points) on 4 vCPUs (AMD EPYC).", "r²SCAN single point with band energies (8 atoms, 1,728 k-points, bands at 175 k-points, spin-polarised): 17 s on 16 vCPUs (AMD EPYC).", "r²SCAN single point with density of states (8 atoms, 144 k-points, 1,152-point k-mesh for the density of states, spin-polarised): 24 s on 4 vCPUs (AMD EPYC).", "r²SCAN+SOC single point with density of states (8 atoms, 144 k-points, 1,152-point k-mesh for the density of states): 18 s on 16 vCPUs (AMD EPYC).", "Together these used 75 vCPU-minutes."]}}